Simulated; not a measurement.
{"property": "migration barrier, by several methods", "host": "SiC", "host_structure": "3C", "defect": "interstitial Mo", "charge": 1, "unpaired_electrons": 1, "definition": "The highest point of the lowest path that was found on which the guest can travel without end in at least one direction, counted from the defect's lowest form (a form is a relaxed local minimum), at a fixed charge and spin. As for diffusion in equilibrium, the path needn't pass through that form, though a guest that starts there has to get out of it first. The guest may take a host atom's site while that atom stays beside it (within 3.3 Å for the lowest form, unless the path has a lower one, and about 4.7 Å on the way, or 0.3 Å more in the larger cell). It leaves out the energy to form the defect, and any trapping at others. That path is r²SCAN's, for travel in all three dimensions. A rough first look in r²SCAN tried the charges +4, +3, +2, +1 and 0. This one was taken as the lowest of those over part of the gap. It needn't be the stable one at a given Fermi level.", "in_every_method": "The structures are r²SCAN's, in fixed supercells on the host's r²SCAN lattice, and the other methods' values are at those. A method shares the doubts of those that it builds on. There is no zero-point, thermal or spin–orbit term, and the two functionals have no added dispersion term. The number of unpaired electrons is held. A charged cell has a uniform background, and no correction, which would nearly cancel in a barrier.", "check_against_measurements": "Only the two functionals were set against measurements of anything like this defect. The search can miss a lower form or path, which no later method would mend, and a measured barrier can include trapping or be along a harder direction.", "methods": [{"method": "r²SCAN", "program": "dft", "how": "Plane-wave PAW DFT, on the host's r²SCAN lattice, with the supercell fixed and all atoms free. Forms were relaxed from many starts and joined by climbing-image elastic bands, in r²SCAN at 420 eV, in 128 sites with one mean-value k-point. The search then went on from its low forms and hops in 250 sites with one mean-value k-point. In all it took 76 relaxations and 42 bands in r²SCAN. r²SCAN's barrier is from single points on the deciding structures, at 520 eV with 2×2×2 k-points. Those runs were made earlier, and aren't among the times below.", "known_error": "It missed 10 loosely measured barriers of interstitials, most in nitrides, by 0.43 eV on average (at worst 1.15 too low).", "barrier_eV": 1.72}, {"method": "HSE06", "program": "dft", "how": "r²SCAN's value, plus the change from r²SCAN to HSE06 in self-consistent single points, in 128 sites at 520 eV with one mean-value k-point.", "known_error": "With its own structures it did about as well as r²SCAN on those.", "barrier_eV": 2.05}, {"method": "RPA+ on r²SCAN's orbitals", "program": "dft", "how": "r²SCAN's value, plus the change from r²SCAN to exact exchange with random-phase correlation and a local short-range correction, evaluated once on r²SCAN's orbitals. That is for the whole cell of 128 sites at 500 eV, without the cores' correlation, at the one k-point (½, ½, 0).", "known_error": "It wasn't checked on this sort of defect, and was no nearer than r²SCAN to other guests' measured barriers. Another k-point moved its change by up to 0.24 eV in a test with a small gap, and by 0.03 or less in four others.", "doubts": ["Some of these results are doubtful; see the notes after them."], "barrier_eV": 1.97, "each_run_with_its_scf": ["34.1 minutes on 32 vCPUs, with 31 GiB", "33.5 minutes on 32 vCPUs, with 31 GiB"], "notes_on_the_results": {"doubts": ["r²SCAN's own value at that k-point differs by 0.32 eV from that with the cell's usual sampling, so the defect's levels disperse or its state differs."]}}, {"method": "RPA+ on HSE06's orbitals", "program": "dft", "how": "HSE06's value, plus the change from HSE06 to exact exchange with random-phase correlation and a local short-range correction, evaluated once on HSE06's orbitals. That is for the whole cell of 128 sites at 500 eV, without the cores' correlation, at the one k-point (½, ½, 0).", "known_error": "It wasn't checked on this sort of defect, and was no nearer than r²SCAN to other guests' measured barriers. Other k-points moved its change by up to 0.05 eV in five hops in Si and Ge.", "barrier_eV": 2.04, "each_run_with_its_scf": ["45.5 minutes on 60 vCPUs, with 50 GiB", "45.9 minutes on 60 vCPUs, with 50 GiB"]}, {"method": "CCSD(T) embedded in RPA+", "program": "dft", "how": "The value in RPA+ on HSE06's orbitals, plus the change when coupled cluster with singles, doubles and perturbative triples replaces it for a region around the defect, in the same cell and at the same k-point. It keeps about 8 to 11 virtual natural orbitals for each occupied one, with an MP2 correction for more. The rest of the crystal stays in RPA+.", "known_error": "It wasn't checked on this sort of defect, and was no nearer than r²SCAN to other guests' measured barriers. A larger region or more virtual orbitals moved it by up to 0.03 eV in five simple closed-shell hops.", "why_null": "It wasn't run, since a region of whole shells, with all the nearest neighbours of the atoms that change, would have over about 33 occupied orbitals, the limit that was set for these machines' memory.", "barrier_eV": null}], "structures": {"about": "r²SCAN's places in the smaller cell, in Å, of the atoms near the change, at the minimum and then at the saddle, where like atoms are paired by nearness. The saddle needn't lie beside the minimum, so the arrows needn't show a single hop, and an atom's periodic image may be nearer to the guest than the place that is shown.", "unit_cell_ang": [[4.356, 0.0, 0.0], [0.0, 4.356, 0.0], [0.0, 0.0, 4.356]], "supercell_ang": [[0.0, 8.713, 8.713], [8.713, 0.0, 8.713], [8.713, 8.713, 0.0]], "atoms": ["Mo 0.00 0.00 0.00 → -0.51 -0.47 0.46", "Si -1.31 -1.13 1.31 → -1.16 -1.12 2.37", "C -2.27 -2.24 2.27 → -2.40 -2.36 2.45", "C -0.04 0.03 2.26 → 0.19 0.23 2.41", "C -2.26 0.03 0.04 → -2.31 0.19 -0.16", "C 0.00 -2.19 0.00 → 0.15 -2.27 -0.16", "Si 1.21 1.29 1.21 → 1.18 1.22 1.12", "Si -1.21 1.29 -1.21 → -1.14 1.22 -1.21", "Si 1.31 -1.13 -1.31 → 1.18 -1.10 -1.21", "C 2.26 0.03 -0.04 → 2.18 0.03 0.00", "C 0.04 0.03 -2.26 → -0.01 0.03 -2.21", "C 0.00 2.30 0.00 → -0.01 2.22 0.00", "Si -1.08 -3.26 3.30 → -1.13 -3.37 3.34", "Si -3.31 -1.04 3.31 → -3.41 -1.09 3.34", "C 0.00 -2.15 4.36 → -0.03 -2.12 4.31", "C -2.19 0.04 4.37 → -2.16 0.01 4.31", "Si 1.09 -1.06 3.29 → 1.22 -1.03 3.32", "Si -1.12 1.15 3.29 → -1.07 1.26 3.32", "Si -3.30 -3.26 1.08 → -3.29 -3.25 1.09", "Si -3.29 1.15 1.12 → -3.27 1.13 1.08", "Si -1.09 -1.05 5.45 → -1.09 -1.05 5.47", "Si -3.29 -1.06 -1.09 → -3.28 -1.04 -1.11", "Si -1.10 -3.23 -1.10 → -1.08 -3.24 -1.11", "Si 1.10 -3.23 1.10 → 1.09 -3.23 1.08"]}, "run_times": ["r²SCAN single point, in the DFT code, 2 runs (129 atoms): 15 to 18 s each on 16 vCPUs (AMD EPYC).", "HSE06 single point, in the DFT code, 2 runs (129 atoms): 120 to 139 s each on 16 vCPUs (AMD EPYC).", "RPA+ single point on r²SCAN's orbitals, in the DFT code, 2 runs (129 atoms): 2,009 to 2,050 s each on 32 vCPUs (AMD EPYC).", "RPA+ single point on HSE06's orbitals, in the DFT code, with no result, 2 runs (129 atoms): 847 to 1,029 s each on 32 vCPUs (AMD EPYC).", "RPA+ single point on HSE06's orbitals, in the DFT code, 2 runs (129 atoms): 2,728 to 2,756 s each on 60 vCPUs (Intel Xeon)."]}